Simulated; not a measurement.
{"formula": "Zn2WO4", "space_group": "C2/c", "property": "point defect", "of": {"defect": "W on Zn's site"}, "method": {"name": "r²SCAN supercell at one k-point, searched from several starting structures in PBEsol, relaxed in VASP, given its energies by single points in our DFT code, corrected for its size, and set against HSE06's band edges", "program": "VASP 6.6.1 for the supercells' structures, with our DFT code for their energies, our DFT code for the band edges and the permittivity, and pydefect 0.10.1 for the correction", "known_error": "This sort of defect wasn't checked systematically, but donors' levels deeper than 0.1 eV were 0.4 eV from measured ones on average, and anion vacancies' 0.6 eV; formation energies were 0.5 eV off for Schottky and Frenkel pairs, nearly all in halides, and a like calculation of neutral oxygen vacancies was 0.8 eV off. All those tests but the oxygen vacancies' had VASP's energies for the supercells, and not our DFT code's. The cells weren't relaxed again in our DFT code, which would usually change the energies only slightly. A capture's relaxation and emission peak are more sensitive to that."}, "notes": ["Charges from +3 to −4 were calculated, in a supercell of 70 atoms whose images lie 10.2 Å apart. There, at one mean-value k-point, away from Γ, VASP relaxed 35 defect structures with PBEsol, and then, with r²SCAN, the best at each charge that the defect held. A relaxation stops, often at its first step in the second functional, once it is predicted to gain under 4 meV more in the first or 8 meV in the second, and that gain is counted. One that runs out of steps may have up to 50 meV left. The size correction (after Kumagai and Oba) uses a static permittivity of 13 to 31 by axis.", "The remaining notes are on the crystal's structure and ground state.", "The gap in r²SCAN is typically 20 to 30% too narrow, by our tests."], "caution": "Some of these results are doubtful; see the notes after them.", "structure": {"cell": {"a": 7.924, "b": 10.906, "c": 4.787, "beta": 115.23}, "sites": [["Zn", "8f", 0.1433, 0.1192, 0.4662], ["W", "4e", 0, 0.6029, 0.25], ["O", "8f", 0.1522, 0.4502, 0.1577], ["O", "8f", 0.1512, 0.2948, 0.676]], "relaxed_in": "r²SCAN", "starting_structure": "a calculated one from the Open Quantum Materials Database"}, "values": {"host_band_gap_eV": 1.87, "stable_charges": [3, 2, 1, 0, -2, -3], "transition_levels": [{"charges": "+3/+2", "above_valence_band_eV": 0.13, "below_conduction_band_eV": 1.74}, {"charges": "+2/+1", "above_valence_band_eV": 0.58, "below_conduction_band_eV": 1.29}, {"charges": "+1/0", "above_valence_band_eV": 0.66, "below_conduction_band_eV": 1.21}, {"charges": "0/-2", "above_valence_band_eV": 1.58, "below_conduction_band_eV": 0.29}, {"charges": "-2/-3", "above_valence_band_eV": 1.61, "below_conduction_band_eV": 0.26}], "formation_energy_with_fermi_level_at_valence_band_top_eV": {"+3": 1.58, "+2": 1.71, "+1": 2.28, "0": 2.95, "-2": 6.11, "-3": 7.72, "-4": 9.84}, "formation_energy_with_fermi_level_in_mid_gap_eV": 2.95, "growth_for_these_energies": {"favours_the_defect": "most", "chemical_potentials_from_elements_at_0_K_eV": {"W": 0.0, "Zn": -0.07}, "in_equilibrium_with": ["the phases into which the crystal would decompose, in its place", "elemental W", "solid ZnO from the Materials Project", "solid Zn₂W₃O₈ from our own calculations"]}, "opposite_growth": {"chemical_potentials_from_elements_at_0_K_eV": {"W": -0.1, "Zn": -0.12}, "in_equilibrium_with": ["the phases into which the crystal would decompose, in its place", "solid ZnO from the Materials Project", "solid Zn₂W₃O₈ from our own calculations", "solid ZnWO₄ from the Materials Project"], "adds_to_formation_energy_eV": 0.05}, "unpaired_electrons": {"+3": 1, "+2": 2, "+1": 1, "0": 0, "-2": null, "-3": 1}, "capture_of_a_carrier": {"charge_before": 1, "captures": "electron", "zero_phonon_line_eV": 1.21, "relaxation_energy_eV": 0.45, "mean_phonon_energy_meV": 55, "huang_rhys_factor": 8.2, "classical_barrier_to_nonradiative_capture_eV": 0.31, "emission_peak_if_radiative_eV": 0.75, "emission_width_at_300_K_eV": 0.42}}, "ground_state": {"method": "r²SCAN", "program": "our DFT code", "energy_above_hull_meV_per_atom": 92, "magnetic_order": "none"}, "notes_on_the_results": {"notes": ["Aligned by the mean electrostatic potential, HSE06's valence-band top lies 0.14 eV below r²SCAN's, and its conduction-band bottom 0.36 eV above r²SCAN's, whose gap is 1.37 eV with the supercell's settings. These values leave out spin–orbit coupling, which narrows the ground state's gap by 0.05 eV. Unless it is said below, a deep level stays put while those edges move, so its depth changes by that edge's shift.", "The formation energies and levels are from single points in our DFT code with r²SCAN, at the same k-point, on the structures that VASP relaxed: the perfect cell's and the defect's at charges of +3, +2, +1, 0, −1, −2, −3 and −4. The elements' energies are our DFT code's too, as the chemical potentials are. The structures, the spins, the orbitals that decide which states count and the relaxation that follows a capture are VASP's. So are r²SCAN's own gap and band edges above, and the energy by which the perfect crystal traps a carrier, which therefore compares only roughly with the energies here.", "The level (0/−2) takes more than one electron at once (negative U), and there the charge −1 lies 0.24 eV higher.", "At a charge of +2, with two unpaired electrons and 64% of the atoms' spin on one W, it has 4 O at 1.85 to 2.23 Å, where Zn had 3 O at 1.99 to 2.22 Å and 1 Zn at 2.33 Å (of which 1 Zn is now 2.61 Å away), and lies 0.5 Å off the site, and one Zn atom has moved 0.9 Å away from the defect's site. At a charge of +1, with one unpaired electron and 78% of the atoms' spin on one W, it has 4 O at 1.90 to 2.14 Å, where Zn had 3 O at 1.99 to 2.22 Å and 1 Zn at 2.33 Å (of which 1 Zn is now 2.65 Å away), and lies 0.8 Å off the site, and one Zn atom has moved 0.8 Å away from the defect's site. At a charge of +3, with one unpaired electron and 72% of the atoms' spin on one W, it has 4 O at 1.80 to 2.17 Å, where Zn had 3 O at 1.99 to 2.22 Å and 1 Zn at 2.33 Å (of which 1 Zn is now 2.65 Å away), and lies 0.5 Å off the site, and one Zn atom has moved 0.9 Å away from the defect's site. At a charge of 0, it has 4 O at 1.88 to 2.16 Å, where Zn had 3 O at 1.99 to 2.22 Å and 1 Zn at 2.33 Å (of which 1 Zn is now 2.62 Å away), and lies 0.8 Å off the site, and one Zn atom has moved 0.8 Å away from the defect's site. At a charge of −2, it has 4 O at 2.06 to 2.28 Å, where Zn had 3 O at 1.99 to 2.22 Å and 1 Zn at 2.33 Å (of which 1 Zn is now 2.54 Å away), and lies 0.4 Å off the site, and 3 Zn atoms have moved 1.0 to 1.2 Å towards the defect's site.", "At a charge of −4 it or the atoms near it can rearrange, but the best such structure that was found misses being stable by 0.24 eV where it comes nearest: it has 3 O at 1.97 to 2.07 Å, where Zn had 3 O at 1.99 to 2.22 Å and 1 Zn at 2.33 Å (of which 1 Zn is now 2.62 Å away and 1 O is now 3.14 Å away), and lies 1.1 Å off the site, and one Zn atom has moved 1.0 Å towards the defect's site.", "These energies put the crystal 92 meV per atom above its competing phases of other formulas, so it is taken as level with them, which narrows the chemical potentials' range or fixes them.", "At a charge of +1 the defect can capture an electron from the conduction-band bottom, which frees 1.21 eV. The atoms then move, by 2.1 amu^½ Å in mass-weighted distance, and give 0.45 eV to phonons, so the emission peaks at 0.75 eV. Of that relaxation, 0.18 eV is the correction for the cell's size, mostly for the ions' polarisation beyond it. The motion and its forces are only those within the cell. By the forces that set off that motion, the phonons' mean energy is 55 meV, and so the Huang–Rhys factor is 8.2. That makes the band 0.37 eV wide at half its height in the cold, and 0.42 eV at 300 K. The two states' parabolas cross 0.31 eV up, which is the classical barrier to capture without light. Any error in HSE06's gap passes into these energies. Stiff modes rule the phonons' mean energy, so the Huang–Rhys factor is a lower bound. This isn't the light of a transition within W's own d or f shells, which wasn't calculated. The electron is taken from its band's edge, though by this method it first traps itself in this crystal, by 0.22 eV, which would lower the zero-phonon line by as much. In our tests in GaN, this method's emission peaks were 0.15 to 0.9 eV too low.", "Where W has a partly filled d or f shell, its levels are less sure, since r²SCAN misplaces such a shell. The spin isn't settled, since with two unpaired electrons the charge of −2 lies only about 0.06 eV higher than with none. That near the valence-band top, and at so high a charge, (+3/+2) may not lie in the gap at all, given the error of the correction for the cell's size. That near the conduction-band bottom, and at so high a charge, (0/−2) and (−2/−3) may not lie in the gap at all, given the error of the correction for the cell's size.", "These numbers aren't settled, and are only for information. With the Fermi level at the valence-band top, the formation energy came out at 4.77 eV at a charge of −1.", "O₂ is taken as no richer than at 1000 K and 1 bar, and all else is at 0 K. No growth is in equilibrium with so unstable a crystal. Its own atoms' chemical potentials are on average 0.09 eV higher than those that are used, and one element's may be many times that, which would shift the formation energies, but not the levels.", "The level (+3/+2) lies inside r²SCAN's own valence band, and would leave the gap if it moved with that edge to HSE06's. The level (0/−2) lies inside r²SCAN's own conduction band, and would leave the gap if it moved with that edge to HSE06's. The level (−2/−3) lies inside r²SCAN's own conduction band, and would leave the gap if it moved with that edge to HSE06's. By this method, the last electron at a charge of −2 and −3 is bound hardly more deeply, if at all, than one that traps itself in the perfect crystal, which gains 0.22 eV with its self-interaction avoided. So it may belong or pass to the host, and those charges may not be stable. The charge +1 is stable by only 0.04 eV, which is within this method's error, so it may not be stable at all. Its structure at a charge of −3 isn't described here, and may differ by bonds that are broken or made. Each charge's spin was chosen at a k-point that splits degenerate levels, and in PBEsol unless another came close there, so a higher one may be the true one. Only the nearest neighbours are listed, so longer bonds may be left out."]}, "run_times": {"this_property": ["Our DFT code, r²SCAN single point (14 atoms, 60 k-points): 7 s on 4 vCPUs (AMD EPYC).", "Our DFT code, HSE06 single point with band energies (14 atoms, 90 k-points, bands at 4 k-points): 2.4 min on 16 vCPUs (AMD EPYC).", "Our DFT code, r²SCAN single point with band energies (14 atoms, 96 k-points, bands at 4 k-points): 11 s on 4 vCPUs (AMD EPYC).", "Our DFT code, r²SCAN DFPT Γ-point phonons, permittivity and Born charges with their ground state (14 atoms, 144 k-points, further k-points of its own for the field's response): 2.7 min on 16 vCPUs (AMD EPYC).", "pydefect, finite-size charge corrections, 39 runs: 2 to 3 s each on 4 vCPUs (AMD EPYC), summing to 1.7 min.", "Our DFT code, r²SCAN single point, 9 runs (70 atoms, 1 k-point): from 20 s to 1.8 min (spin-polarised, charged cell) on 4 vCPUs (Intel Xeon), summing to 10 min.", "Its runs, timed or not, include those on the perfect crystal, and any on an element, but not those behind its hull of competing phases."]}}